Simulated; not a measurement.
{"formula": "Cr2PtN", "space_group": "Pmmn", "property": "magnetocrystalline anisotropy and orbital moments", "method": {"name": "r²SCAN with spin–orbit coupling, in the projected form, by second variation, summed by tetrahedra, without the spins' canting", "program": "dft", "known_error": "On 20 ferromagnetic metals in our tests, given their measured structures and orders, it had the measured easy direction for 16 and the anisotropy constant within a factor of two for 10, but another order can reverse its sign. r²SCAN has no unique form for spins that can tilt. On 60 random magnets with small cells, in the DFT code but with smearing, older PAW data and coarser k-meshes, the spin–orbit part in its multicollinear form, which we trust less, differed from the projected form's by a median of 21%, and had the other sign for 6."}, "notes": ["With so heavy an element, second variation can be a third off a self-consistent result.", "The anisotropy is for 0 K, and includes the dipolar energy. We haven't tested the orbital moments against measurements.", "The remaining notes are on the crystal's structure and ground state.", "r²SCAN can give a metal moments that are too large, or that the real one lacks, and can choose the wrong order."], "structure": {"origin_choice": 2, "cell": {"a": 2.827, "b": 4.028, "c": 8.235}, "sites": [["Cr", "2a", 0.25, 0.25, 0.0939], ["Cr", "2a", 0.25, 0.25, 0.7465], ["Pt", "2a", 0.25, 0.25, 0.4105], ["N", "2b", 0.25, 0.75, 0.0809]], "relaxed_in": "r²SCAN", "starting_structure": "a calculated one from the Alexandria database"}, "values": {"anisotropy_constant_MJ_per_m3": 4.95, "anisotropy_energy_meV_per_magnetic_atom": 0.72, "easy_axis": "b", "hard_axis": "a", "direction_is_clear_of_the_k_point_error": true, "orbital_moments_μB": {"spins along b": {"Cr1": 0.003, "Cr2": 0.01, "Pt": 0.036, "N": -0.002}, "spins along c": {"Cr1": -0.021, "Cr2": 0.012, "Pt": -0.014, "N": 0.002}}}, "ground_state": {"method": "r²SCAN", "program": "dft", "energy_above_hull_meV_per_atom": 174, "magnetic_order": "antiferromagnetic"}, "notes_on_the_results": {"notes": ["In the calculated order, spins are opposed in all of the Cr1–Cr2 pairs at 2.79 Å and in none of the Cr1–Cr1 pairs at 2.83 Å. An element's sites are numbered as they come in the structure. The real crystal's pattern can be another.", "Spin–orbit coupling is added to the collinear state by second variation. In r²SCAN the spin moments within atomic spheres are Cr1 ±2.14, Cr2 ±2.41, Pt ±0.08 μB.", "The easiest direction is b. Spins along c cost 0.72 meV per magnetic atom more, and along a, the hardest, 1.47. The barrier between the first two is K = 4.95 MJ/m³, to within about 0.48 from the k-points and how they are summed.", "In meV per magnetic atom, the energy along c less that along b is made of +0.56 from spin–orbit coupling in second variation with smearing, +0.14 from removing the smearing and +0.02 from the dipolar fields between the atoms (without a sample's shape). Half the change in each element's spin–orbit energy is Cr −0.03, Pt +0.36, N +0.00. That splits what two elements cause together equally between them, and would add up to the first part if second order were exact. Here the shares add up to +0.33, which is far from it, so they are at best a rough guide to which element causes the anisotropy.", "Orbital moments are means over a site's atoms, projected on orthogonalised (Löwdin) atomic orbitals, in second variation, and positive where parallel to the atom's spin.", "The dipolar part is summed over the spin density of the run without spin–orbit coupling. It leaves out each atom's field on itself, taking an atom to be all the points that lie nearest to it. With touching spheres as the atoms, it would be +0.03 meV per magnetic atom, in place of +0.02.", "In its projected form, r²SCAN sees the spin density only along the direction that is being tested, so a tilt of the spins away from that direction has no exchange field. Symmetry lets the spins cant when they lie along some of these directions. The projected form leaves out the energy of that canting, which can exceed the whole anisotropy, and reverse its sign.", "The finest k-mesh has 6,480 points. The directions' energies are summed on it by tetrahedra, which have no smearing but converge more slowly with the k-mesh. The density, the spin and orbital moments and the elements' shares have a Gaussian smearing of 0.1 eV. The PAW data and the cutoff, of 627 eV, are the defaults of the DFT code.", "The remaining notes are on the crystal's structure and ground state.", "The crystal's relaxation began in space group P2_1/m with 8 atoms in the primitive cell, and ended within 0.03 Å of the higher symmetry of space group Pmmn."]}, "run_times": {"this_property": ["r²SCAN single point (16 atoms, 240 k-points, spin-polarised): 58 s on 8 vCPUs (Intel Xeon).", "NumPy and SciPy, dipolar sum over the spin density: 7 s on 8 vCPUs (Intel Xeon).", "r²SCAN single point with force-theorem magnetic anisotropy, continued from the converged state, 2 runs (16 atoms, 240 k-points, spin-polarised): 13 min (1,920-point k-mesh for the non-self-consistent bands) and 25 min (6,480-point k-mesh for the non-self-consistent bands) on 8 vCPUs (Intel Xeon).", "Together these used 5.2 vCPU-hours."]}}